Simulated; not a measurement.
{"formula": "SrS3", "space_group": "P-42_1m", "property": "piezoelectric response", "method": {"name": "r²SCAN, from the Berry phases and stresses of strained cells, the Born charges and the vibrations at Γ, at 0 K", "program": "dft", "known_error": "In our tests of r²SCAN on three crystals like wurtzite, d₃₃ was 2 to 20% from the measured one, and a soft crystal's coefficients, or those whose electrons' and atoms' parts largely cancel, can be much further off."}, "notes": ["The coefficients are the independent ones of one domain, in Voigt's notation, with x along a and y in the plane of a and b. e is for a held strain, and d for a free crystal.", "The remaining notes are on the crystal's structure and ground state.", "The gap in r²SCAN is typically 20 to 30% too narrow, by our tests."], "caution": "The crystal's structure or ground state is in some doubt; see the notes after the results.", "values": {"largest_longitudinal_e_C_per_m2": 0.46, "largest_longitudinal_d_pC_per_N": 8.4, "largest_shear_d_pC_per_N": 17.1, "size_of_hydrostatic_d_pC_per_N": 0.0, "largest_longitudinal_g_mV_m_per_N": 69.1, "largest_thickness_coupling_k2_percent": 2.2, "largest_shear_thickness_coupling_k2_percent": 5.0, "largest_clamped_film_e31f_C_per_m2": 0.43, "largest_harvesting_figure_GPa": 1.9, "e_C_per_m2": {"e14": -0.38, "e36": -0.43}, "d_pC_per_N": {"d14": -17.1, "d36": -9.7}, "elastic_constants_GPa": {"C11": 75.1, "C12": 44.4, "C13": 18.9, "C33": 74.3, "C44": 22.4, "C66": 44.5}}, "structure": {"cell": {"a": 6.752, "c": 3.961}, "sites": [["Sr", "2a", 0, 0, 0], ["S", "2c", 0, 0.5, 0.1936], ["S", "4e", 0.1846, 0.6846, 0.4734]], "relaxed_in": "r²SCAN", "starting_structure": "a calculated one from the Materials Cloud three-dimensional crystals database, as copied in the data set Massive Atomic Diversity"}, "ground_state": {"method": "r²SCAN", "program": "dft", "energy_above_hull_meV_per_atom": 40, "magnetic_order": "none"}, "notes_on_the_results": {"notes": ["The longitudinal e is largest in size along (x, y, z) = (0.58, 0.58, 0.58), at −0.46 C/m². Of that, −0.16 comes from the electrons with the atoms held, and −0.30 from the atoms' shifts, to which the vibration at 117 cm⁻¹ (52% Sr and 48% S, by kinetic energy) gives −0.16.", "A plate's most nearly longitudinal thickness vibration has a coupling k² of up to 2.2%, with the plate's normal along (x, y, z) = (0.52, 0.52, 0.67). Along it, the static permittivity with the cell held is 12.9, and the stiffness against stretching is 78 GPa. A shear thickness vibration's k² is up to 5.0%, with the normal along the lattice's [110]. Its motion is along (x, y, z) = (0.00, 0.00, 1.00), with an e of 0.38 C/m² in size and a stiffness at zero field of 22.4 GPa. The static permittivity along that normal is 14.2.", "In a film that its substrate holds in the plane, the transverse coefficient e₃₁,f, which is the charge on its faces for a stretch in the plane, is up to 0.43 C/m² in size, with the film's normal along (x, y, z) = (0.18, 0.18, 0.97). With that normal, e₃₁,f is +0.43 C/m² for a stretch along (x, y, z) = (0.71, −0.71, 0.00), against −0.25 for one across that. Of the +0.43, +0.13 comes from the electrons with the atoms held, and +0.30 from the atoms' shifts, to which the vibration at 117 cm⁻¹ (52% Sr and 48% S, by kinetic energy) gives +0.41. The harvesting figure e₃₁,f²/ε is up to 1.9 GPa, with the normal along c, where the film's relative permittivity is 11.3.", "In size, the largest longitudinal d is 8.4 pC/N, along (x, y, z) = (0.58, 0.58, 0.58). The largest voltage coefficient g of a plate with electrodes on its faces, which is d over the free crystal's permittivity, both along its normal, is 69.1 mV m/N, along (x, y, z) = (0.56, 0.56, 0.61). The largest shear coefficient of any cut is 17.1 pC/N in size, with the field along a, and the shear in the plane normal to the field. The crystal isn't polar, so an equal pressure on all sides gives no polarisation.", "The remaining notes are on the crystal's structure and ground state.", "Another structure of this formula, one from the Materials Project in space group Aea2, lies 7 meV per atom below the crystal."]}, "run_times": {"this_property": ["r²SCAN DFPT Γ-point phonons, permittivity and Born charges with their ground state (8 atoms, 80 k-points, further k-points of its own for the field's response): 18 s on 16 vCPUs (AMD EPYC).", "r²SCAN single point with Berry-phase polarisation, 5 runs (8 atoms, 225 k-points): 17 to 28 s each on 4 vCPUs (AMD EPYC), summing to 1.9 min.", "Together these used 13 vCPU-minutes."]}}